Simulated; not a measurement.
{"material": "amorphous Ta₀.₉Zn₀.₁O₂.₃₅ on 4H-SiC", "family": "amorphous insulators on GaN and silicon carbide", "design": {"channel": "4H-SiC", "host": "Ta", "guest": "Zn", "share": 0.1, "nitrogen": 0}, "what": "one cell of amorphous Ta₀.₉Zn₀.₁O₂.₃₅", "formula": "Ta26Zn3O68", "method": "Quenched from the melt with the learned potential PET-MAD, which also gave the vibrations, and relaxed with its cell in r²SCAN (our DFT code). The gap with vibrations is from one snapshot, so its difference from the gap at rest is noisy. A gap is at Γ. It passes over one filled level for every 20 anions, and up to as many empty ones that are spread over fewer than ten atoms. The optical permittivity is from r²SCAN in VASP.", "check_against_measurements": {"summary": "Barriers for holes were compared with 18 photoemission values from three groups, mostly of simple oxides on GaN. A change of insulator within one group's values was 0.63 eV off, against 1.03 eV for predicting no change, but among the metal oxides alone it was hardly better than predicting no change. Barriers for electrons failed the same check (1.6 eV off, no better than no change), and oxynitrides, the interface's own dipole and the other properties are unchecked.", "properties": {"barrier for holes": {"bar": "missed, with an error in a change of 0.63 eV, where 0.5 was allowed and predicting no change gives 1.03", "least_change_taken_as_resolved": "0.65 eV"}}, "failed": {"barrier for electrons": "an error in a change of 1.63 eV, against a bar of 0.50 and 1.60 for predicting no change"}}, "known_limit": "Against 12 measured cases on GaN and SiC, ten of this method's conduction edges were within about 0.8 eV, as often high as low. MgO's was about 3 eV too low, and that of an oxide of Al and Ti 1.5 eV too high. So a change in the barrier for electrons between insulators was no better than predicting none.", "caveats": ["By our own rule, a cell is partly crystallised if its cations' strongest Bragg peak is over half a perfect crystal's. Glassy ones have 0.15 to 0.4 of it, and some lie between.", "The hybrid's gaps of these glasses can miss those of real films by about 2 eV either way. Silica's is 9.9 eV against a measured 8.9 (Afanas'ev and Stesmans, 2000), and MgO's barriers on GaN are 2.3 eV for holes and 0.1 for electrons, against a measured 1.2 and 2.8 (Supardan and colleagues, 2019)."], "quench_ps": 14.4, "partly_crystallised": false, "density_g_cm3": 6.52, "optical_permittivity_zz": 3.802, "gap_ev": {"r2scan": 3.968, "hse06": 5.055, "dielectric_dependent_pbe0": 5.945, "dielectric_dependent_pbe0_with_vibrations": 5.42}, "cations": {"Ta": {"anions_around": 5.385, "median_bond_angstrom": 1.943}, "Zn": {"anions_around": 4.0, "median_bond_angstrom": 1.959}}, "largest_force_left_ev_angstrom": 0.049, "structure_from_learned_potential": {"lattice_angstrom": [[11.464, 0.0, 0.0], [0.0, 11.464, 0.0], [0.0, 0.0, 11.464]], "sites_fractional": [["Ta", 0.2228, 0.8023, 0.775], ["O", 0.5251, 0.8338, 0.8429], ["Ta", 0.9649, 0.7997, 0.5773], ["O", 0.4915, 0.9966, 0.0214], ["O", 0.0471, 0.483, 0.0414], ["O", 0.069, 0.0266, 0.0837], ["Ta", 0.5694, 0.4633, 0.3021], ["Ta", 0.4826, 0.7241, 0.4101], ["Ta", 0.2866, 0.2731, 0.8496], ["Ta", 0.0845, 0.6817, 0.3029], ["Ta", 0.4194, 0.8679, 0.1503], ["Ta", 0.4786, 0.9861, 0.8499], ["Ta", 0.9648, 0.1049, 0.62], ["O", 0.6189, 0.7772, 0.3505], ["O", 0.8994, 0.3076, 0.3652], ["O", 0.6434, 0.0445, 0.8612], ["O", 0.0641, 0.7333, 0.4675], ["O", 0.4406, 0.5727, 0.3357], ["Ta", 0.7932, 0.9916, 0.8737], ["O", 0.2442, 0.3614, 0.0002], ["O", 0.1197, 0.6845, 0.8732], ["O", 0.8964, 0.6907, 0.6859], ["O", 0.0859, 0.8405, 0.6781], ["O", 0.4968, 0.0607, 0.7007], ["O", 0.4373, 0.8279, 0.5288], ["O", 0.2464, 0.677, 0.6651], ["Ta", 0.5451, 0.2169, 0.4583], ["O", 0.3324, 0.0959, 0.8859], ["O", 0.1111, 0.1087, 0.6801], ["Zn", 0.0108, 0.1898, 0.317], ["O", 0.9249, 0.2624, 0.0228], ["O", 0.701, 0.1849, 0.5144], ["O", 0.0599, 0.1402, 0.474], ["O", 0.4504, 0.362, 0.3913], ["O", 0.4189, 0.2183, 0.1018], ["Ta", 0.1929, 0.0328, 0.9802], ["O", 0.7406, 0.5371, 0.7457], ["O", 0.5087, 0.5748, 0.7593], ["O", 0.4363, 0.5325, 0.993], ["O", 0.4847, 0.7509, 0.0639], ["Ta", 0.7799, 0.7148, 0.3214], ["O", 0.3164, 0.4179, 0.2058], ["O", 0.058, 0.8502, 0.2678], ["O", 0.1429, 0.1952, 0.9332], ["Ta", 0.7995, 0.3167, 0.485], ["O", 0.0971, 0.2704, 0.1975], ["O", 0.5498, 0.4089, 0.155], ["Ta", 0.2168, 0.1702, 0.5463], ["O", 0.5422, 0.0369, 0.4715], ["O", 0.4326, 0.3157, 0.8977], ["O", 0.3933, 0.1769, 0.5238], ["O", 0.6554, 0.6651, 0.9247], ["O", 0.5193, 0.9668, 0.2304], ["O", 0.6774, 0.1656, 0.0962], ["O", 0.0588, 0.4921, 0.6234], ["O", 0.8162, 0.8363, 0.2226], ["O", 0.9773, 0.7964, 0.0495], ["Ta", 0.0474, 0.651, 0.0098], ["O", 0.5628, 0.3609, 0.6002], ["O", 0.3106, 0.4785, 0.5378], ["O", 0.5437, 0.1785, 0.301], ["O", 0.3332, 0.7273, 0.8789], ["Ta", 0.7889, 0.6688, 0.8364], ["O", 0.18, 0.5551, 0.3557], ["Ta", 0.293, 0.4291, 0.3711], ["Ta", 0.3999, 0.385, 0.063], ["O", 0.9124, 0.0691, 0.2418], ["O", 0.8893, 0.0738, 0.7718], ["Ta", 0.4236, 0.9933, 0.5691], ["O", 0.3776, 0.7889, 0.2917], ["O", 0.1445, 0.6694, 0.1475], ["Ta", 0.4829, 0.6662, 0.9065], ["O", 0.2431, 0.435, 0.7937], ["Ta", 0.5381, 0.1164, 0.1468], ["O", 0.9012, 0.2567, 0.6077], ["Ta", 0.2123, 0.5183, 0.6589], ["O", 0.8933, 0.6109, 0.9385], ["O", 0.2851, 0.9432, 0.0889], ["Ta", 0.0709, 0.3197, 0.0508], ["O", 0.2175, 0.2946, 0.4249], ["O", 0.693, 0.5721, 0.2868], ["O", 0.7946, 0.8387, 0.8233], ["O", 0.2619, 0.0127, 0.5218], ["O", 0.8295, 0.7464, 0.4691], ["O", 0.3398, 0.9127, 0.7355], ["Zn", 0.9014, 0.529, 0.6296], ["O", 0.5644, 0.6103, 0.5192], ["O", 0.9144, 0.9568, 0.558], ["O", 0.1481, 0.9212, 0.8796], ["Ta", 0.6055, 0.5084, 0.6402], ["Zn", 0.8394, 0.1587, 0.1156], ["Ta", 0.9552, 0.9249, 0.1638], ["O", 0.9321, 0.6333, 0.2837], ["O", 0.2677, 0.248, 0.6859], ["O", 0.7729, 0.4719, 0.5439], ["O", 0.8433, 0.9941, 0.026], ["O", 0.6613, 0.3506, 0.3818]]}, "structure_after_r2scan": {"lattice_angstrom": [[11.689, -0.019, 0.174], [-0.019, 11.304, 0.239], [0.174, 0.239, 11.551]], "sites_fractional": [["Ta", 0.2222, 0.7998, 0.7762], ["O", 0.525, 0.8373, 0.835], ["Ta", 0.9702, 0.8019, 0.5835], ["O", 0.4977, 0.0029, 0.0108], ["O", 0.0504, 0.4817, 0.0536], ["O", 0.0711, 0.0171, 0.0812], ["Ta", 0.5643, 0.4663, 0.3011], ["Ta", 0.4843, 0.7259, 0.4156], ["Ta", 0.2902, 0.2737, 0.848], ["Ta", 0.074, 0.6824, 0.3086], ["Ta", 0.4333, 0.8703, 0.1428], ["Ta", 0.4841, 0.9926, 0.8395], ["Ta", 0.9642, 0.111, 0.6221], ["O", 0.6229, 0.7899, 0.3726], ["O", 0.8878, 0.2989, 0.3718], ["O", 0.6464, 0.046, 0.8475], ["O", 0.0648, 0.7355, 0.4715], ["O", 0.436, 0.5731, 0.3415], ["Ta", 0.7914, 0.9885, 0.8745], ["O", 0.2485, 0.3635, 0.0038], ["O", 0.1202, 0.6871, 0.8827], ["O", 0.9053, 0.6868, 0.6929], ["O", 0.0876, 0.8449, 0.6816], ["O", 0.4979, 0.0613, 0.6867], ["O", 0.4223, 0.8222, 0.5274], ["O", 0.2351, 0.6741, 0.6677], ["Ta", 0.5409, 0.203, 0.4404], ["O", 0.3378, 0.0919, 0.8813], ["O", 0.1041, 0.1372, 0.6852], ["Zn", 0.0005, 0.1837, 0.3218], ["O", 0.9411, 0.2633, 0.0161], ["O", 0.6861, 0.177, 0.5098], ["O", 0.0594, 0.1445, 0.4782], ["O", 0.4496, 0.3567, 0.3892], ["O", 0.4258, 0.2173, 0.0992], ["Ta", 0.2018, 0.0276, 0.9857], ["O", 0.7478, 0.534, 0.746], ["O", 0.5179, 0.5785, 0.7596], ["O", 0.4377, 0.5328, 0.9898], ["O", 0.4837, 0.7512, 0.0541], ["Ta", 0.7754, 0.7177, 0.3395], ["O", 0.3168, 0.419, 0.2072], ["O", 0.0466, 0.8512, 0.2688], ["O", 0.1565, 0.1932, 0.9407], ["Ta", 0.7834, 0.3143, 0.486], ["O", 0.0957, 0.2628, 0.2034], ["O", 0.5444, 0.4165, 0.1559], ["Ta", 0.2159, 0.1758, 0.5516], ["O", 0.5289, 0.0255, 0.4592], ["O", 0.4301, 0.3213, 0.8942], ["O", 0.3896, 0.1701, 0.5144], ["O", 0.656, 0.6603, 0.9207], ["O", 0.545, 0.9619, 0.2111], ["O", 0.6842, 0.1772, 0.0734], ["O", 0.0547, 0.4881, 0.6183], ["O", 0.8123, 0.8353, 0.2315], ["O", 0.9665, 0.7954, 0.0532], ["Ta", 0.0399, 0.6507, 0.0163], ["O", 0.5735, 0.3623, 0.6143], ["O", 0.3086, 0.4835, 0.5367], ["O", 0.5548, 0.1745, 0.285], ["O", 0.3367, 0.7201, 0.8672], ["Ta", 0.7938, 0.6615, 0.8403], ["O", 0.1795, 0.5589, 0.3563], ["Ta", 0.2958, 0.4392, 0.3706], ["Ta", 0.399, 0.3852, 0.0638], ["O", 0.9076, 0.0721, 0.2341], ["O", 0.8941, 0.0692, 0.7771], ["Ta", 0.4115, 0.9905, 0.569], ["O", 0.3954, 0.7931, 0.288], ["O", 0.1299, 0.672, 0.1521], ["Ta", 0.4867, 0.6673, 0.8982], ["O", 0.2283, 0.4281, 0.7912], ["Ta", 0.5507, 0.1179, 0.131], ["O", 0.88, 0.2513, 0.6092], ["Ta", 0.2039, 0.5148, 0.654], ["O", 0.8923, 0.6033, 0.9463], ["O", 0.2946, 0.9456, 0.0963], ["Ta", 0.0808, 0.3179, 0.0564], ["O", 0.2187, 0.3027, 0.4309], ["O", 0.6833, 0.5824, 0.2932], ["O", 0.7983, 0.8346, 0.8274], ["O", 0.2512, 0.0138, 0.5323], ["O", 0.8332, 0.7503, 0.481], ["O", 0.3403, 0.9126, 0.7288], ["Zn", 0.8987, 0.5255, 0.6276], ["O", 0.5623, 0.607, 0.5189], ["O", 0.9173, 0.961, 0.5651], ["O", 0.1627, 0.9172, 0.8859], ["Ta", 0.6149, 0.5095, 0.6419], ["Zn", 0.8415, 0.1623, 0.1029], ["Ta", 0.9484, 0.9254, 0.1618], ["O", 0.9257, 0.629, 0.3021], ["O", 0.2839, 0.2443, 0.6854], ["O", 0.7724, 0.4754, 0.5393], ["O", 0.8385, 0.9939, 0.0258], ["O", 0.6563, 0.3509, 0.378]]}, "run_times": ["r²SCAN and HSE06 on the channel's crystal in our DFT code (8 atoms): 8 s on 16 vCPUs (Intel Xeon).", "melt, quench and vibrations of the glass with PET-MAD, 6 runs (97 atoms): 1,126 to 2,137 s each on 4 vCPUs (AMD EPYC, Intel Xeon).", "r²SCAN relaxation of the glass in our DFT code, 6 runs (97 atoms): 200 to 840 s each on 16 vCPUs (Intel Xeon).", "levels of the glass in our DFT code, once with HSE06 and twice with dielectric-dependent PBE0, 6 runs (97 atoms): 305 to 624 s each on 16 vCPUs (Intel Xeon).", "melt and quench of the insulator on the channel with PET-MAD, 10 runs (277 atoms): 1,338 to 4,144 s each on 16 vCPUs (AMD EPYC).", "r²SCAN relaxation of the stack in our DFT code, 10 runs (373 atoms): 227 to 545 s each on 16 vCPUs (Intel Xeon)."]}